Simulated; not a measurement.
{"series": "Defects between the atoms in α-Ga2O3, at a charge of +1, as scatterers of heat", "what_changes": "the guest", "about": "These values are gathered from the members' own records, and the series may have further members that aren't given here. A pair of members is compared in the methods that have both. The methods disagree on it if two put it in opposite orders, each by more than any stated margin, and it's otherwise too close to tell if one is within that margin. Signs are counted likewise. A percentage is null where the mean size is within the margin. Agreement between methods doesn't show that they're right.", "quantities": [{"quantity": "the thermal resistivity that 1e20 defects per cm³ add at 300 K, in m K/kW", "methods_and_checks": ["Each value is from VASP's force constants in that method, our T-matrix for one defect, and phono3py's Boltzmann equation, with our own sum over the three lowest branches. HSE06 and PBEsol take part of their force constants from r²SCAN, so the three aren't independent. Scattering by free carriers is left out, and for dopants that give them the measured added resistivity is typically four times r²SCAN's. For other impurities r²SCAN's is typically off by a factor of 1.6, either way. Both missed our pass mark of 1.5. Defects nearly always lower the conductivity, so the tally of signs says little here."], "members": [{"member": "H", "r²SCAN": 3.98, "HSE06": 4.16, "PBEsol": 4.06}, {"member": "Li", "r²SCAN": 3.96, "HSE06": 4.41, "PBEsol": 4.56}, {"member": "Cu", "note": "It's rough in r²SCAN and HSE06, for a reason that its own record gives.", "r²SCAN": 13.9, "HSE06": 14.0}], "agreement": {"all methods": {"on_each_member's_sign": {"agree": 3, "disagree": 0}, "on_each_pair's_order": {"agree": 2, "disagree": 1}}, "HSE06 against r²SCAN": {"on_each_member's_sign": {"agree": 3, "disagree": 0}, "on_each_pair's_order": {"agree": 2, "disagree": 1}, "mean_difference": 0.243, "mean_absolute_difference_as_percent_of_the_mean_size": 3.3, "mean_absolute_difference_in_changes_between_members_as_percent_of_their_mean_size": 3.5}, "PBEsol against r²SCAN": {"on_each_member's_sign": {"agree": 2, "disagree": 0}, "on_each_pair's_order": {"agree": 0, "disagree": 1}, "mean_difference": 0.34, "mean_absolute_difference_as_percent_of_the_mean_size": 8.6, "mean_absolute_difference_in_changes_between_members_as_percent_of_their_mean_size": 2600.0}}}, {"quantity": "the fall in the conductivity, as a mean over directions, at 300 K with 1e20 defects per cm³, in per cent", "methods_and_checks": ["Each value is from VASP's force constants in that method, our T-matrix for one defect, and phono3py's Boltzmann equation, with our own sum over the three lowest branches. HSE06 and PBEsol take part of their force constants from r²SCAN, so the three aren't independent. Scattering by free carriers is left out, and for dopants that give them the measured added resistivity is typically four times r²SCAN's. For other impurities r²SCAN's is typically off by a factor of 1.6, either way. Both missed our pass mark of 1.5. Defects nearly always lower the conductivity, so the tally of signs says little here."], "members": [{"member": "H", "r²SCAN": 6.1, "HSE06": 5.7, "PBEsol": 5.8}, {"member": "Li", "r²SCAN": 6.0, "HSE06": 6.0, "PBEsol": 6.4}, {"member": "Cu", "note": "It's rough in r²SCAN and HSE06, for a reason that its own record gives.", "r²SCAN": 18.4, "HSE06": 16.9}], "agreement": {"margin": 1.0, "all methods": {"on_each_member's_sign": {"agree": 3, "disagree": 0}, "on_each_pair's_order": {"agree": 2, "disagree": 0, "too_close_to_tell": 1}}, "HSE06 against r²SCAN": {"on_each_member's_sign": {"agree": 3, "disagree": 0}, "on_each_pair's_order": {"agree": 2, "disagree": 0, "too_close_to_tell": 1}, "mean_difference": -0.633, "mean_absolute_difference_as_percent_of_the_mean_size": 6.2, "mean_absolute_difference_in_changes_between_members_as_percent_of_their_mean_size": 12.1}, "PBEsol against r²SCAN": {"on_each_member's_sign": {"agree": 2, "disagree": 0}, "on_each_pair's_order": {"agree": 0, "disagree": 0, "too_close_to_tell": 1}, "mean_difference": 0.05, "mean_absolute_difference_as_percent_of_the_mean_size": 5.8, "mean_absolute_difference_in_changes_between_members_as_percent_of_their_mean_size": null}}}]}